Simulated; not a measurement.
{"formula": "K2Ca2SbP", "space_group": "P4mm", "property": "effective masses", "method": {"name": "r²SCAN+rVV10 without spin–orbit coupling or phonons, as the bare bands' conductivity masses, averaged over each edge's carriers at 300 K", "program": "The DFT code and BoltzTraP2 26.3.1", "known_error": "We have no test on bands as narrow as its holes', whose masses depend strongly on the functional, and whose real carriers often hop as small polarons, while in our tests the electrons' masses of 12 semiconductors were 8% off HSE06's."}, "notes": ["A carrier's mass is the harmonic mean over directions.", "The distance to the next band is the least at one k-point, among the states within 0.1 eV of the edge.", "Spin–orbit coupling on its heavy atoms can change the masses markedly.", "Values are capped at 50 mₑ. A heavier mass is only rough, and the interpolation's noise can make it far too light.", "The remaining notes are on the crystal's structure and ground state.", "The gap in r²SCAN+rVV10 is typically 20 to 30% too narrow, by our tests.", "With spin–orbit coupling a gap in r²SCAN+rVV10 is usually too narrow, so it needn't be nearer the real one than the gap without."], "caution": "Some of these results are doubtful; see the notes after them.", "structure": {"cell": {"a": 5.129, "c": 7.873}, "sites": [["K", "1a", 0, 0, 0], ["K", "1b", 0.5, 0.5, 0.2555], ["Ca", "2c", 0.5, 0, 0.6507], ["Sb", "1a", 0, 0, 0.4274], ["P", "1b", 0.5, 0.5, 0.8222]], "relaxed_in": "r²SCAN+rVV10", "starting_structure": "a calculated one from the Open Quantum Materials Database"}, "values": {"electron_mass_mₑ": 0.8, "electron_masses_by_direction_mₑ": {"in the ab plane": 1.1, "along c": 0.5}, "electron_density_of_states_mass_mₑ": 0.88, "effective_density_of_conduction_states_at_300_K_per_cm3": 2.1e+19, "conduction_bottom_at": "M", "distance_to_the_next_conduction_band_eV": 0.3, "hole_mass_mₑ": 3.2, "hole_masses_by_direction_mₑ": {"in the ab plane": 2.1, "along c": "over 50"}, "hole_density_of_states_mass_mₑ": 14, "effective_density_of_valence_states_at_300_K_per_cm3": 1.3e+21, "valence_top_at": "X", "distance_to_the_next_valence_band_eV": 0.0}, "ground_state": {"method": "r²SCAN+rVV10", "program": "dft", "energy_above_hull_meV_per_atom": 31, "magnetic_order": "none"}, "notes_on_the_results": {"notes": ["Holes, whose edge lies at X: 2.12 mₑ in the ab plane and 220 along c, with a harmonic mean of 3.17. Their density-of-states mass, with all bands and valleys, is 13.9 mₑ. At the edge's own wavevector, the next band lies 0.44 eV lower. Among the states within 0.1 eV of the edge, that vertical distance falls to zero.", "HSE06 puts the conduction bottom at Γ, so the electrons' masses may differ from these.", "With spin–orbit coupling the valence top is at Z, so the holes' masses may differ from these."]}, "run_times": {"this_property": ["r²SCAN+rVV10 single point with band energies (6 atoms, 75 k-points, bands at 39 k-points): 12 s on 4 vCPUs (Intel Xeon).", "r²SCAN+rVV10 single point with band energies, 5 runs (6 atoms, 75 k-points): from 8 s (bands at 202 k-points) to 15 s (bands at 152 k-points) on 16 vCPUs (Intel Xeon), summing to 56 s.", "BoltzTraP2, band interpolation and Boltzmann transport (6 atoms, 6 bands, 595 irreducible k-points): 18 s on 4 vCPUs (AMD EPYC).", "Together these used 17 vCPU-minutes."]}}